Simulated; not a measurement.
{"formula": "NiCuZn2", "space_group": "Pmmn", "property": "optical response and colour of a metal", "method": {"name": "r²SCAN", "program": "dft", "known_error": "In our tests on 21 metals, its reflectance near 633 nm missed the measured one by 4 percentage points in the median, but by 19 to 28 in copper, TiN and AuAl₂, and in an earlier test by 38 in VN."}, "notes": ["The spectrum is that of independent particles, without local fields or spin–orbit coupling. The free electrons' damping isn't calculated, but taken as 0.1 eV. The transitions between bands are smeared by 0.1 eV, and their lifetimes, which would smooth peaks and dips, are left out.", "A reflectance is a flat surface's at normal incidence, and the colour is that of its mirror reflection in daylight. They and ε are means over polarisations. The film is free-standing and has that mean ε, and the sunlight is AM1.5G. The sphere is far smaller than the wavelength, and a value for a range is a mean over photon energy.", "r²SCAN puts the filled d bands of Cu too high, so any transitions from them begin too low, in a true metal by some tenths of an eV.", "The lowest plasmon is taken as the first energy at which ε₁ rises through zero with an ε₂ under 2, or under 5 if that zero is sharp. The strongest peak of energy loss can lie far higher. Over 8 eV ε₁ often grazes zero, so the plasmon can be many eV wide, and another zero could have counted. Its energy hasn't been tested against measurement."], "structure": {"origin_choice": 2, "cell": {"a": 4.185, "b": 5.294, "c": 4.329}, "sites": [["Ni", "2a", 0.25, 0.25, 0.1905], ["Cu", "2b", 0.25, 0.75, 0.1838], ["Zn", "4e", 0.25, 0.4997, 0.6935]], "relaxed_in": "r²SCAN", "starting_structure": "a calculated one from the Alexandria database"}, "values": {"unscreened_plasma_energy_of_free_electrons_eV": 7.14, "least_unscreened_plasma_energy_over_polarisations_eV": 5.99, "polarisation_of_plasmon_and_onset": "along a", "lowest_plasmon_eV": 12.8, "interband_onset_eV": null, "reflectance_percent": {"450 nm": 53, "550 nm": 51, "633 nm": 60, "650 nm": 62}, "permittivity_at_633_nm": {"ε1": -6.4, "ε2": 12}, "interband_ε2": {"0.5 eV": 36, "0.75 eV": 36, "1 eV": 15, "1.25 eV": 11, "1.5 eV": 12, "2 eV": 11, "3 eV": 12, "5 eV": 7.3}, "plasmonic_quality_−ε1/ε2_at_633_nm": 0.54, "colour_CIELAB": {"L*": 78, "a*": 5, "b*": 0, "C*": 5}, "sunlight_absorbed_by_an_opaque_piece_percent": 31, "daylight_through_a_10_nm_film_percent": 33, "width_of_hyperbolic_range_eV": 0.0, "absorption_of_a_small_sphere_in_water_um2_per_um3": {"400 to 700 nm": 20, "700 to 1350 nm": 4.5}, "mean_interband_ε2_from_800_to_2500_nm": 20}, "ground_state": {"method": "r²SCAN", "program": "dft", "energy_above_hull_meV_per_atom": 13, "magnetic_order": "none"}, "notes_on_the_results": {"notes": ["The free electrons' plasma energy is 7.14 eV (7.9 along a, 6.0 along b and 7.3 along c). The plasmon is given for light polarised along a, where the crystal conducts best. That polarisation's ε₁ first rises through zero at 4.74 eV, but with an ε₂ of 6.3 that is too damped to count as a plasmon. The lowest zero that is sharp, or has little loss, is the plasmon at 12.80 eV.", "For light polarised along a, the ε₂ of the transitions between bands is already over 1 at 0.3 eV, the lowest energy that is looked at, so no onset is given. A clear window, in which it stays under 1 just above the plasmon, is looked for only where the plasmon lies under 5 eV.", "At 633 nm, by axis, ε is −8.7 + 8.3i along a, −4.5 + 9.6i along b and −5.9 + 18i along c. Depending on the polarisation, it reflects 67% along a, 54% along b and 59% along c, a contrast of 13 points.", "The absorption of a small sphere of it in water has no strong, clear peak between 0.5 and 5 eV, but rises to 73 μm² per μm³ by 5 eV. The sphere's plasmon needs ε₁ near −3.5 and a small ε₂.", "From 2.23 eV to 2.65 eV, ε₁ is negative for one polarisation and positive for another, and that is the widest of several such stretches. But to count as hyperbolic it has to be larger in size than ε₂ in both, and no such range is 0.05 eV wide. Within that stretch it comes nearest at 2.44 eV, where ε is −1.9 + 11i along a, 1.3 + 13i along b and −7.1 + 16i along c."]}, "run_times": {"this_property": ["r²SCAN single point with independent-particle optics (8 atoms, 588 k-points, 294-point k-mesh for the optics, 106 bands, k·p interpolation between the k-points): 89 s on 4 vCPUs (Intel Xeon)."]}}